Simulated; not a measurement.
{"title": "Selective deposition: the packing of a layer of aniline on bare Cu(110)", "series": [{"series": "Selective deposition: a layer of aniline on each surface", "what_changes": "the surface"}, {"series": "Selective deposition: a layer of each inhibitor on bare Cu(110)", "what_changes": "the inhibitor"}], "layer": "a layer of C₆H₆N from aniline, held by N–Cu and C–Cu bonds", "equation": "aniline → C₆H₆N* + ½ H₂", "notation": "A star marks what is bound to the surface.", "method": {"slab": "The slab was cut from the bulk crystal, with 6 atomic layers. The lowest 2 are held at the bulk's places. For this record DFT relaxed all but the 24 held atoms of the slab's 72 (Cu₇₂), in a periodic cell of 10.07 by 10.68 Å at 90° (1.08 nm²) that is 25 Å high.", "dft": "Plane-wave PAW DFT, with a cutoff of 510 eV (around which the plane waves fade out), a 2×2 mesh of k-points shifted from Γ by 0.5 and 0.5 of a step, Gaussian smearing of 0.2 eV and a dipole correction. Each gas is one molecule in a box, at the same cutoff. Structures were converged on r²SCAN+rVV10's own forces, nearly always to 0.04 eV/Å, and to 0.1 unless a doubt says otherwise, by our optimiser, in which a learned potential only chooses the next point. Each energy is then a single point with a search for lower electronic states, magnetic ones included. The values in optB88-vdW, rev-vdW-DF2 and RPBE are such single points on r²SCAN+rVV10's structures, and not those methods' own minima or saddles. RPBE has no dispersion term, so can put a state that dispersion binds, as it does a large adsorbed molecule, far too high.", "form": "Its form is the product of a first reaction on the clean face: scission of its N–H bond. Our rule on r²SCAN+rVV10's rates picked it as the likeliest to last, of the forms that were calculated. The hydrogen that it leaves on the face is taken to go as H₂, with no barrier calculated. The fragment may well go on to lose more, which this layer leaves out.", "search": "Molecules were added one at a time, from 501 starts in all, which the potential PET-MAD (PET-MAD-S 1.6, learned from r²SCAN without spin), with D3(BJ) added, relaxed and ranked. The molecules could change their sites, and evenly spaced starts were tried too. The best were also annealed from 450 K with a second learned potential. At each listed coverage DFT took a few steps from the best few of each search, and relaxed the lowest. A lower packing may exist."}, "known_errors": ["This method's transition states missed our check against measurements: r²SCAN+rVV10 put 18 of 19, mostly of small molecules on silicon and metals, lower against the gas than experiments do, and was off by 0.38 eV on average (76% of their mean size, or 3.7 decades in a rate at 250 °C), and rev-vdW-DF2 by 0.30 eV (59%). A second check judged r²SCAN+rVV10's mean errors by pass marks that we fixed beforehand. Its measurements are mostly of small molecules, and its desorptions mostly of weakly bound ones, near 200 K. The 55 free-energy barriers to desorption from metals were 22% off, mostly too high, which passes, but is no better than guessing one value for all (rev-vdW-DF2 was 30% off, mostly too low, and misses). Without Au and Ag r²SCAN+rVV10's error is 32%, which would miss. The 31 on bare oxides and graphite were 18% off, which passes (rev-vdW-DF2 was 29% off, and misses). The 20 prefactors of desorption were 1.5 decades off, mostly too high, which only just passes, but is no better than guessing one value for all. The 16 free-energy barriers to a first reaction on metals were 26% off, mostly too low, which misses (rev-vdW-DF2 was 26% off, mostly too low, and misses). The 14 free-energy barriers to a layer's decomposition on metals were 51% off, mostly too high, which misses, and is no better than guessing one value for all (rev-vdW-DF2 was 50% off, and misses). The worst was four times too high, in a perfect layer that left its fragments no free site, and 3 more layers gave no value. The 10 chances that a precursor reacts at a collision were 4.2 decades off, too high in 8, which misses, and is no better than guessing one value for all (rev-vdW-DF2 was 4.0 decades off, too high in 8, and misses). About half of those references are our estimates from the dose that saturates a face, whereas the calculation is for its best site. The 12 chances that H₂ or CH₄ reacts at a collision with a metal were 1.6 decades off, too high in 12, which passes (rev-vdW-DF2 was 1.0 decades off, too high in 10, and passes). The 43 full layers' densities were 27% off, which misses. On metals the outcome was right for 42 of 43 molecules that react on heating, and 18 of 27 that leave whole, which misses. Another 5 of its slowest cases hadn't ended. No rate was checked for a precursor of Mo, Ru or Hf, on a native oxide, or for any precursor on a layer.", "Of 30 random early layers that were searched again, twice as hard and from another seed, 28 (nine on conductors) were compared in r²SCAN+rVV10, as the other two had since been given another form. The full layer's count changed in 10 (36%), by one molecule in seven and by two in three, so its density is rough. At the same coverage the mean energy of adding moved by 0.05 eV on average (4% of its mean size), either way. The first molecule's moved by over 0.1 eV in five, and by 0.69 eV (32%) at most.", "Every molecule takes one form, that of the first on the clean face, and counts only if it lies about as close to the face as that. Later reactions, such as further bonds to the face or cross-links, are left out, as are the barriers to adding each molecule. The cell holds a whole number of molecules, so the density comes in steps of 0.93 per nm². A real layer has disorder and gaps that so small a cell can't show.", "Energies are electronic ones, extrapolated to no smearing, with no zero-point, thermal or entropy terms and no spin–orbit coupling. They hold for this slab and coverage, and the slab's size wasn't varied for this case.", "These are calculated steps on ideal slabs, and no forecast of whether or where a film grows, even where the methods agree. A rule that we built on such steps called 22 of 50 published cases of selective deposition rightly (44%), where always saying “no selectivity” gets 25."], "coverages": {"about": "An energy of adding is the equation's, for each molecule that was added since the row before, and is negative where that is favourable. Heights are those of each molecule's top atom above the clean face's four highest heavy atoms. The hidden share and the widest opening (a circle's diameter) are of the molecules' van der Waals spheres, seen from straight above. The spacing is the mean distance to the nearest molecule's foot. Charges are Bader's, for each molecule's largest fragment. All but the energies are r²SCAN+rVV10's.", "in_order": [{"molecules": 0, "per_nm2": 0.0, "dipole_e_Å": -0.02, "work_function_eV": 4.49}, {"molecules": 1, "per_nm2": 0.9, "energy_of_adding_eV": {"r²SCAN+rVV10": -1.42, "rev-vdW-DF2": -0.94, "optB88-vdW": -0.98, "RPBE": 0.63}, "bonds_to_the_face": {"N–Cu": {"for_each_molecule": 2.0, "mean_Å": 1.99}, "C–Cu": {"for_each_molecule": 4.0, "mean_Å": 2.28}}, "heights_Å": [2.7], "spacing_Å": 10.1, "hidden_share": 0.35, "widest_opening_Å": 7.4, "charge_e": -0.54, "dipole_e_Å": 0.42, "work_function_eV": 3.73}, {"molecules": 2, "per_nm2": 1.9, "bonds_to_the_face": {"N–Cu": {"for_each_molecule": 2.0, "mean_Å": 2.05}, "C–Cu": {"for_each_molecule": 4.0, "mean_Å": 2.26}}, "heights_Å": [2.4, 2.7], "spacing_Å": 5.9, "hidden_share": 0.72, "widest_opening_Å": 3.3, "charge_e": -0.64, "dipole_e_Å": 0.58, "work_function_eV": 3.33}, {"molecules": 3, "per_nm2": 2.8, "bonds_to_the_face": {"N–Cu": {"for_each_molecule": 2.0, "mean_Å": 1.99}, "C–Cu": {"for_each_molecule": 1.3, "mean_Å": 2.28}}, "heights_Å": [2.7, 5.0, 5.9], "spacing_Å": 4.8, "hidden_share": 0.81, "widest_opening_Å": 3.2, "charge_e": -0.54, "dipole_e_Å": 0.4, "work_function_eV": 3.65}, {"molecules": 4, "per_nm2": 3.7, "is": "the full layer", "bonds_to_the_face": {"N–Cu": {"for_each_molecule": 2.0, "mean_Å": 1.98}, "C–Cu": {"for_each_molecule": 0.8, "mean_Å": 2.29}}, "heights_Å": [2.9, 4.9, 6.1, 6.2], "spacing_Å": 4.7, "hidden_share": 0.97, "widest_opening_Å": 0.5, "charge_e": -0.53, "dipole_e_Å": 0.35, "work_function_eV": 3.71}, {"molecules": 5, "per_nm2": 4.6, "is": "one more than the full layer", "bonds_to_the_face": {"N–Cu": {"for_each_molecule": 2.0, "mean_Å": 1.99}, "C–Cu": {"for_each_molecule": 0.8, "mean_Å": 2.31}}, "heights_Å": [2.9, 6.1, 6.1, 6.4, 6.7], "spacing_Å": 4.2, "hidden_share": 0.99, "widest_opening_Å": 0.5, "charge_e": -0.5, "dipole_e_Å": 0.28, "work_function_eV": 3.85}]}, "full_layer": {"criterion": "By our own criterion the layer is full once further molecules would each gain over 0.9 eV less than the first, on average. That is, roughly and within bounds of our own, how much more weakly a molecule could bind and still be taken up and stay at 200 °C.", "molecules": 4, "per_nm2": 3.7, "count_by_each_method_among_the_listed_coverages": {"r²SCAN+rVV10": 4, "rev-vdW-DF2": 4, "optB88-vdW": 5, "RPBE": 4}}, "values": [{"quantity": "the energy of adding the first molecule", "eV": {"r²SCAN+rVV10": -1.42, "rev-vdW-DF2": -0.94, "optB88-vdW": -0.98, "RPBE": 0.63}, "agreement": "The slab's 3 methods with dispersion agree on the sign, and span 0.48 eV, or 34% of r²SCAN+rVV10's value. RPBE, without dispersion, has the opposite sign to r²SCAN+rVV10."}, {"quantity": "the mean energy of adding a molecule, up to the full layer", "eV": {"r²SCAN+rVV10": -1.19, "rev-vdW-DF2": -0.86, "optB88-vdW": -0.99, "RPBE": 0.51}, "agreement": "The slab's 3 methods with dispersion agree on the sign, and span 0.33 eV, or 28% of r²SCAN+rVV10's value. RPBE, without dispersion, has the opposite sign to r²SCAN+rVV10."}], "notes": ["On a 4×4 mesh of k-points, r²SCAN+rVV10 moves the first molecule's energy by +0.08 eV (5%).", "On a 4×4 mesh of k-points, r²SCAN+rVV10 moves the full layer's mean energy by +0.03 eV (3%)."], "structure": {"about": "The full layer as r²SCAN+rVV10 relaxed it, in Å, without the hydrogens on carbon. The vacuum lies along +z.", "cell_in_the_plane": [[10.07, 0.0], [0.0, 10.68]], "molecules": ["N 8.82 -0.46 13.66; C 8.82 -1.80 14.08; C 10.03 -2.52 14.24; C 10.01 -3.89 14.60; C 8.80 -4.55 14.79; C 7.60 -3.85 14.64; C 7.61 -2.49 14.27; H 8.82 0.19 14.45", "N 6.27 3.68 13.80; C 6.37 2.89 14.95; C 6.63 3.46 16.20; C 6.76 2.68 17.34; C 6.62 1.29 17.27; C 6.34 0.71 16.03; C 6.22 1.50 14.90; H 6.26 4.66 14.07", "N 3.81 7.49 13.77; C 3.84 6.82 15.00; C 3.60 5.45 15.07; C 3.60 4.77 16.28; C 3.85 5.46 17.47; C 4.12 6.82 17.41; C 4.12 7.50 16.20; H 3.87 8.49 13.92", "N 1.28 3.37 13.77; C 1.27 2.23 14.58; C 2.31 1.28 14.48; C 2.32 0.15 15.31; C 1.31 -0.06 16.24; C 0.29 0.88 16.35; C 0.27 2.01 15.53; H 1.06 4.19 14.32"], "atoms_of_the_face_that_they_are_bonded_to": "Cu 7.55 0.02 12.22; Cu 7.55 3.52 12.27; Cu 7.51 7.13 12.26; Cu 0.01 0.04 12.23; Cu 0.00 3.51 12.24; Cu 0.04 7.13 12.26; Cu 2.50 3.56 12.23; Cu 2.56 7.11 12.26; Cu 5.04 3.51 12.26; Cu 5.01 7.10 12.23"}, "run_times": ["search for a layer's packing with the learned potential PET-MAD and D3(BJ), 6 runs (85 to 150 atoms): 264 to 485 s each on 32 vCPUs (Intel Xeon).", "r²SCAN+rVV10 relaxation, with the learned potential PET-MAD choosing the steps, 3 runs (72 to 111 atoms): 125 to 152 s each on 16 vCPUs (AMD EPYC, Intel Xeon).", "r²SCAN+rVV10 single point, with a search for lower electronic states, 9 runs (72 to 137 atoms): 364 to 971 s each on 16 vCPUs (AMD EPYC, Intel Xeon).", "anneals by molecular dynamics, and relaxations with a learned potential, and not DFT, 5 runs (85 to 137 atoms): 130 to 213 s each on one shared H100.", "r²SCAN+rVV10 start of a relaxation, with the learned potential PET-MAD choosing the steps, 25 runs (85 to 137 atoms): 91 to 466 s each on 16 vCPUs (AMD EPYC, Intel Xeon).", "r²SCAN+rVV10 relaxation of a molecule in the DFT code, with the learned potential PET-MAD choosing the steps, 2 runs (2 to 14 atoms): 13 to 44 s each on 8 vCPUs (AMD EPYC).", "r²SCAN+rVV10 single point of a molecule in the DFT code, with a search for lower electronic states, 2 runs (2 to 14 atoms): 14 to 64 s each on 8 vCPUs (AMD EPYC).", "search for a layer's weakest molecule with the learned potential PET-MAD and D3(BJ) (124 atoms): 97 s on 16 vCPUs (AMD EPYC).", "rev-vdW-DF2 single point, with a search for lower electronic states, 7 runs (72 to 137 atoms): 235 to 931 s each on 16 vCPUs (AMD EPYC, Intel Xeon).", "optB88-vdW single point, with a search for lower electronic states, 7 runs (72 to 137 atoms): 273 to 1,072 s each on 16 vCPUs (AMD EPYC, Intel Xeon).", "RPBE single point, with a search for lower electronic states, 7 runs (72 to 137 atoms): 248 to 992 s each on 16 vCPUs (AMD EPYC, Intel Xeon).", "rev-vdW-DF2 single point of a molecule in the DFT code, with a search for lower electronic states, 2 runs (2 to 14 atoms): 14 to 30 s each on 8 vCPUs (AMD EPYC).", "optB88-vdW single point of a molecule in the DFT code, with a search for lower electronic states, 2 runs (2 to 14 atoms): 14 to 28 s each on 8 vCPUs (AMD EPYC).", "RPBE single point of a molecule in the DFT code, with a search for lower electronic states, 2 runs (2 to 14 atoms): 7 to 15 s each on 8 vCPUs (AMD EPYC).", "r²SCAN+rVV10 single point, with a search for lower electronic states, 2 runs (85 to 124 atoms): 406 to 481 s each on 32 vCPUs (AMD EPYC)."]}